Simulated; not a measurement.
{"formula": "LaAgSb2", "space_group": "P4/nmm", "property": "the elastic constants, and the bulk, shear and Young's moduli", "method": {"name": "small strains, starting from the crystal as relaxed in optB86b-vdW", "program": "VASP 6.6.1", "run_in": "optB86b-vdW", "as_run": ["VASP strained the relaxed crystal, in optB86b-vdW."], "in_general": "The cell is strained slightly along each independent direction, its atoms are relaxed, and the elastic constants are read from the stresses, in the ground state's own method and magnetic order. The moduli are Hill's means for a dense polycrystal at 0 K. They say how a perfect crystal gives at first, and nothing of when it yields or breaks. Our DFT code, VASP or ABINIT gives the forces and stresses, and our own scripts fit the constants to them. Outside our DFT code they also relax the atoms, and they correct VASP's stress for its cutoff."}, "notes": ["VASP strained the relaxed crystal, in optB86b-vdW."], "caution": "Some of these results are doubtful; see the notes after them.", "values": {"bulk_modulus_in_GPa": 66, "shear_modulus_in_GPa": 33, "Young's_modulus_in_GPa": 85}, "structure": {"origin_choice": 2, "cell": {"a": 4.413, "c": 10.76}, "sites": [["La", "2c", 0.25, 0.25, 0.2587], ["Ag", "2a", 0.75, 0.25, 0], ["Sb", "2b", 0.75, 0.25, 0.5], ["Sb", "2c", 0.25, 0.25, 0.8283]], "relaxed_in": "optB86b-vdW", "starting_structure": "a calculated one from the Materials Project"}, "notes_on_the_results": {"notes": ["Elastic constants in GPa (atoms relaxed under strains of about 2%, x along a and y in the plane of a and b): C₁₁ = 115, C₁₂ = 54.9, C₁₃ = 46.4, C₃₃ = 83.4, C₄₄ = 32.2, C₆₆ = 49.8.", "A polycrystal, by Hill's mean: bulk modulus 66.5 GPa, shear modulus 32.9 GPa, Young's modulus 84.7 GPa, Poisson's ratio 0.29.", "A strain moves atoms by up to 0.08 Å, so a constant may depend on the strain's size."]}, "run_times": {"this_calculation": ["The learned potential PET-OMat, finite-difference Hessian to precondition DFT's relaxation, 5 runs (8 atoms): 7 to 13 s each on 4 vCPUs (AMD EPYC), summing to 56 s.", "VASP, optB86b-vdW relaxation in a fixed cell for the elastic constants, 5 runs (8 atoms, 1,575 k-points): from 8.3 min (2 steps) to 1.8 h (5 steps) on 16 vCPUs, summing to 4.5 h.", "VASP, optB86b-vdW single point for the elastic constants (8 atoms, 1,575 k-points): 7.1 min on 16 vCPUs (AMD EPYC).", "Together these used 75 vCPU-hours."]}}